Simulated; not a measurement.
{"formula": "RbYW2O8", "space_group": "C2/c", "property": "Bader charges", "method": {"name": "r²SCAN, with Bader's analysis of the density", "program": "our DFT code", "known_error": "In our tests on over 100 crystals, our DFT code's and VASP's mean charges of an element differed by 0.01 e in the median, and by about 0.3 e at most, in perchlorates, where our DFT code's match a calculation with all the electrons."}, "notes": ["Sites are numbered by element in the order of the structure's list, and are given only where an element's atoms differ by 0.05 e or more.", "A Bader charge is not an oxidation state: in a salt it's usually smaller, and in an alloy it also counts how the atoms share the space.", "Our own script averages the atoms' charges, and gives any maximum of the density on a bond between two like atoms of a non-metal or metalloid to those atoms.", "The values leave out spin–orbit coupling.", "The remaining notes are on the crystal's structure and ground state.", "In a wide-gap oxide of Ti, V, Nb, Ta, Mo or W, the gap in r²SCAN is typically 0 to 15% below the measured edge of absorption, by our tests."], "caution": "The crystal's structure or ground state is in some doubt; see the notes after the results.", "values": {"mean_charges_e": {"Rb": 0.88, "Y": 2.33, "W": 3.08, "O": -1.17}, "charges_of_unlike_sites_e": {"O1": -1.26, "O2": -1.13, "O3": -1.11, "O4": -1.18}, "mean_basin_volumes_Å3": {"Rb": 22.4, "Y": 12.3, "W": 9.1, "O": 13.4}}, "structure": {"cell": {"a": 10.685, "b": 10.447, "c": 7.563, "beta": 130.53}, "sites": [["Rb", "4e", 0, 0.1978, 0.25], ["Y", "4e", 0, 0.7725, 0.25], ["W", "8f", 0.1952, 0.4989, 0.7316], ["O", "8f", 0.0229, 0.3921, 0.9694], ["O", "8f", 0.1292, 0.0806, 0.6947], ["O", "8f", 0.1887, 0.4284, 0.4385], ["O", "8f", 0.2243, 0.1572, 0.1283]], "relaxed_in": "r²SCAN", "starting_structure": "a calculated one from the Materials Project"}, "ground_state": {"method": "r²SCAN", "program": "our DFT code", "energy_above_hull_meV_per_atom": 0, "magnetic_order": "none"}, "notes_on_the_results": {"notes": ["The remaining notes are on the crystal's structure and ground state.", "Learned potentials relaxed some other structures of this formula and put them higher, and DFT didn't calculate them, so one may still be lower."]}, "run_times": {"this_property": ["Our DFT code, r²SCAN single point with Bader charges (24 atoms, 5×5×5 k-mesh): 16 s on 16 vCPUs (Intel Xeon)."]}}